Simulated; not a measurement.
{"material": "amorphous Hf₆₄Al₃₆ oxynitride with 12% N", "family": "amorphous high-κ oxides", "design": {"base": "Al", "second": "Hf", "second_percent": 64, "third": null, "third_percent": 0, "fourth": null, "fourth_percent": 0, "nitrogen": 12}, "nominal_atomic_percent": {"Al": 13.25, "Hf": 23.56, "N": 7.58, "O": 55.61}, "method": "One cell of this glass, which learned potentials quenched from the melt and DFT then relaxed. One cell's values scatter about the glass's. Springs kept the hot anions from pairing. So fast a quench leaves more disorder than a real glass has, and the composition may really crystallise or unmix. VASP then calculated the cells in r²SCAN+rVV10 at one k-point, without spin. A cell counts as relaxed if no force is over 0.15 eV/Å. A learned potential proposes how the ions follow a strain or a field, and directions in which it slides are pinned. That can leave one cell's modulus a fifth too high. The moduli are Voigt's averages, an upper bound. Neighbours are counted within 1.32 times the cation's usual distance to its three nearest anions, and their means are over the cations. The mean bond length averages each kind of bond's median. The formation energy is from the elements' crystals and molecules, whose runs had their own cutoff and k-meshes, with no correction. The electrons' responses are plain r²SCAN's. The spectrum is of independent electrons on a finer mesh, with the empty bands raised by HSE06's shift. Tauc's line is fitted where α is 30,000 to 200,000 per cm, and no gap is given where it ends well below the cells' lowest transitions. The index is at 633 nm, from ε∞ in a finite field, with that spectrum's dispersion.", "check_against_measurements": {"summary": "Against measurements on dense films and bulk glasses of oxides and oxynitrides, this method's mean error, and its root-mean-square error in a change, were: density 1% low and 5% (45 cases); Young's modulus 18% low and 21% (29 cases); index 1% high and 3% (34 cases); dielectric constant κ 3% low and 37% (76 cases); Tauc gap 13% low and 23% (31 cases, and 1 with no value). Over amorphous materials of all sorts, they were 1% high and 2% for 50 bond lengths, and 1% high and 13% for 53 coordination numbers. No formation energy or thermal conductivity was compared.", "properties": {"density": {"bar": "met", "least_change_taken_as_resolved": "12%"}, "Young's modulus": {"bar": "missed, with an error in a change of 21% (23% among films), against a bar of 11% and 64% for predicting no change", "least_change_taken_as_resolved": "26%"}, "refractive index": {"bar": "missed, with an error in a change of 4.1% among films, against a bar of 3.5% and 19% for predicting no change", "least_change_taken_as_resolved": "7%"}, "dielectric constant κ": {"bar": "missed, with an error in a change of 37% (45% among films), against a bar of 15% and 90% for predicting no change", "least_change_taken_as_resolved": "57%"}, "Tauc gap": {"bar": "missed, with an error in a change of 23%, against a bar of 9% and 39% for predicting no change", "least_change_taken_as_resolved": "26%"}, "mean bond length": {"bar": "missed, with an error in a change of 2.7% among films, against a bar of 2% and 22% for predicting no change", "least_change_taken_as_resolved": "4%"}, "mean coordination number": {"bar": "missed, with an error in a change of 13% (15% among films), against a bar of 10% and 69% for predicting no change", "least_change_taken_as_resolved": "17%"}}}, "atoms_in_the_cell": {"Al": 13, "Hf": 23, "N": 7, "O": 55}, "density_g_per_cm3": 7.462, "youngs_modulus_gpa": 142.335, "mean_coordination": 5.556, "mean_bond_length_angstrom": 2.021, "formation_energy_ev_per_atom": -3.303, "static_dielectric_constant": 15.399, "refractive_index": 2.009, "tauc_gap_ev": 4.818, "bulk_modulus_gpa": 111.643, "shear_modulus_gpa": 55.275, "electronic_dielectric_constant": 3.911, "hse06_gap_between_levels_at_gamma_ev": 4.364, "failures": [], "structure_from_the_learned_potential": {"cubic_cell_side_angstrom": 10.675, "positions_angstrom": {"Al": [[6.994, 9.13, 4.682], [2.933, 0.146, 10.113], [8.353, 6.309, 9.468], [2.996, 1.828, 2.272], [3.481, 4.371, 2.331], [5.486, 2.167, 3.696], [0.765, 6.237, 9.277], [4.103, 10.587, 4.742], [2.723, 9.695, 2.313], [6.515, 0.96, 6.536], [5.399, 10.375, 8.882], [6.848, 6.247, 4.507], [8.541, 9.69, 1.845]], "Hf": [[4.551, 7.516, 8.571], [8.683, 3.128, 5.13], [5.159, 2.588, 0.054], [8.459, 0.479, 10.012], [5.844, 6.307, 1.436], [7.605, 3.355, 1.972], [2.891, 7.235, 0.741], [1.417, 7.866, 6.327], [0.1, 8.941, 10.598], [0.31, 0.361, 7.966], [6.532, 4.181, 7.514], [9.163, 6.344, 6.306], [4.142, 7.567, 3.849], [2.119, 3.613, 9.844], [7.949, 9.11, 7.597], [9.452, 3.473, 9.673], [5.646, 10.284, 1.709], [1.357, 2.137, 5.266], [3.69, 5.311, 6.329], [3.651, 2.256, 7.39], [0.246, 3.472, 2.081], [9.093, 6.329, 1.645], [1.003, 5.464, 4.439]], "N": [[3.378, 3.169, 0.912], [4.268, 8.766, 1.748], [8.142, 4.672, 8.715], [3.895, 6.116, 2.218], [7.848, 7.646, 5.36], [9.505, 9.627, 8.912], [2.569, 6.65, 4.965]], "O": [[4.653, 6.83, 10.399], [3.235, 1.775, 9.41], [5.145, 0.497, 10.547], [1.254, 10.458, 9.622], [7.934, 2.293, 0.145], [0.29, 6.744, 7.574], [4.971, 0.69, 7.465], [7.461, 6.71, 0.252], [7.433, 2.471, 6.631], [6.004, 4.291, 0.991], [6.067, 8.76, 8.248], [9.32, 2.833, 3.101], [4.163, 0.57, 3.014], [1.585, 7.785, 9.771], [7.563, 10.275, 5.989], [0.378, 4.485, 8.994], [4.028, 3.082, 3.403], [5.191, 9.121, 4.872], [7.124, 0.25, 8.502], [1.407, 1.98, 3.163], [2.071, 3.999, 5.533], [9.952, 6.759, 10.282], [1.812, 4.489, 2.832], [6.975, 3.095, 3.91], [5.529, 3.062, 8.863], [1.534, 8.601, 1.515], [3.047, 1.105, 5.576], [0.875, 9.738, 6.606], [10.112, 1.769, 5.632], [8.331, 7.205, 7.996], [9.21, 4.361, 0.89], [9.6, 1.693, 8.765], [9.491, 8.256, 1.755], [9.742, 10.606, 0.897], [3.009, 7.073, 7.435], [4.81, 3.558, 6.313], [3.834, 9.495, 9.238], [2.564, 0.408, 1.178], [7.289, 9.857, 0.563], [0.543, 2.774, 0.257], [2.018, 5.512, 10.595], [6.086, 1.804, 1.938], [10.07, 4.593, 5.462], [3.033, 4.155, 8.118], [6.187, 7.385, 3.137], [1.553, 1.876, 7.406], [7.564, 5.447, 2.76], [10.394, 5.493, 2.819], [10.629, 7.16, 5.106], [5.116, 6.07, 4.992], [5.601, 1.015, 4.996], [5.338, 5.871, 7.689], [7.59, 5.001, 5.734], [7.332, 9.941, 3.106], [2.801, 9.344, 4.074]]}}, "structure_relaxed_by_dft": {"cubic_cell_side_angstrom": 10.654, "positions_angstrom": {"Al": [[6.985, 9.106, 4.655], [2.901, 0.15, 10.089], [8.34, 6.304, 9.449], [2.992, 1.831, 2.274], [3.476, 4.365, 2.311], [5.461, 2.174, 3.715], [0.778, 6.22, 9.253], [4.095, 10.565, 4.755], [2.723, 9.695, 2.331], [6.505, 0.941, 6.544], [5.391, 10.337, 8.867], [6.847, 6.24, 4.509], [8.532, 9.678, 1.833]], "Hf": [[4.54, 7.499, 8.563], [8.662, 3.102, 5.129], [5.161, 2.574, 0.039], [8.419, 0.47, 9.978], [5.837, 6.291, 1.444], [7.578, 3.347, 1.977], [2.885, 7.241, 0.738], [1.424, 7.875, 6.274], [0.094, 8.929, 10.563], [0.281, 0.373, 7.928], [6.516, 4.179, 7.485], [9.168, 6.309, 6.308], [4.139, 7.562, 3.845], [2.106, 3.593, 9.811], [7.929, 9.071, 7.536], [9.424, 3.464, 9.651], [5.641, 10.272, 1.716], [1.347, 2.124, 5.285], [3.681, 5.312, 6.311], [3.666, 2.262, 7.379], [0.239, 3.445, 2.076], [9.078, 6.313, 1.635], [1.006, 5.435, 4.424]], "N": [[3.373, 3.164, 0.901], [4.253, 8.75, 1.779], [8.124, 4.671, 8.687], [3.889, 6.112, 2.219], [7.841, 7.641, 5.391], [9.483, 9.603, 8.879], [2.569, 6.625, 4.937]], "O": [[4.653, 6.832, 10.395], [3.255, 1.774, 9.401], [5.184, 0.492, 10.52], [1.239, 10.452, 9.584], [7.861, 2.29, 0.133], [0.313, 6.727, 7.545], [4.944, 0.662, 7.451], [7.446, 6.693, 0.251], [7.41, 2.459, 6.624], [5.982, 4.281, 0.998], [6.061, 8.724, 8.244], [9.295, 2.818, 3.11], [4.132, 0.557, 3.026], [1.596, 7.772, 9.744], [7.546, 10.262, 5.947], [0.369, 4.473, 8.967], [4.009, 3.083, 3.395], [5.187, 9.108, 4.881], [7.108, 0.243, 8.444], [1.397, 1.979, 3.172], [2.075, 3.985, 5.521], [9.943, 6.735, 10.262], [1.804, 4.485, 2.802], [6.949, 3.097, 3.913], [5.509, 3.034, 8.81], [1.537, 8.615, 1.508], [3.042, 1.11, 5.582], [0.86, 9.746, 6.553], [10.085, 1.74, 5.673], [8.351, 7.196, 7.985], [9.181, 4.336, 0.892], [9.563, 1.693, 8.748], [9.479, 8.242, 1.735], [9.716, 10.602, 0.875], [3.015, 7.11, 7.387], [4.806, 3.561, 6.279], [3.824, 9.474, 9.25], [2.579, 0.417, 1.172], [7.276, 9.816, 0.554], [0.528, 2.76, 0.247], [2.018, 5.498, 10.563], [6.054, 1.792, 1.96], [10.064, 4.547, 5.458], [3.034, 4.172, 8.097], [6.199, 7.386, 3.152], [1.563, 1.891, 7.428], [7.543, 5.436, 2.76], [10.359, 5.467, 2.816], [10.61, 7.131, 5.092], [5.119, 6.061, 4.988], [5.581, 1.02, 5.004], [5.33, 5.86, 7.685], [7.585, 4.985, 5.719], [7.321, 9.935, 3.088], [2.786, 9.322, 4.103]]}}, "run_times": ["melt and quench on the learned potential PET-MAD-S 1.6 (with VASP's single points, to correct its pressure), 6 runs (98 to 103 atoms): 4,922 to 8,462 s each on 4 vCPUs (AMD EPYC).", "r²SCAN+rVV10 relaxation in VASP, 6 runs (98 to 103 atoms): 516 to 900 s each on 16 vCPUs (AMD EPYC, Intel Xeon).", "r²SCAN response to a field in VASP, 4 runs (98 to 103 atoms): 1,099 to 1,693 s each on 16 vCPUs (AMD EPYC).", "r²SCAN+rVV10 force constants in VASP, 4 runs (98 to 103 atoms): 774 to 934 s each on 16 vCPUs (AMD EPYC).", "r²SCAN+rVV10 elastic constants in VASP, 6 runs (98 to 103 atoms): 1,136 to 2,426 s each on 16 vCPUs (AMD EPYC, Intel Xeon).", "HSE06 levels in VASP, 4 runs (98 to 103 atoms): 194 to 375 s each on 16 vCPUs (AMD EPYC).", "r²SCAN optical spectrum in VASP, 4 runs (98 to 103 atoms): 675 to 806 s each on 16 vCPUs (AMD EPYC)."]}